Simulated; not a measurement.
{"series": "Ru through sheets with one chalcogen vacancy in the upper face", "what_changes": "the sheet", "about": "These values are gathered from the members' own records, and the series may have further members that aren't given here. A pair of members is compared in the methods that have both. The methods disagree on it if two put it in opposite orders, each by more than any stated margin, and it's otherwise too close to tell if one is within that margin. Signs are counted likewise. A percentage is null where the mean size is within the margin. Agreement between methods doesn't show that they're right.", "quantities": [{"quantity": "the barrier for one neutral atom to pass through, from where it lands on the upper face (0 where it falls into the opening; a low one can hide a deep trap, as it leaves out the energy to get away), in eV", "methods_and_checks": ["Plane-wave PAW DFT in our DFT code, on a neutral, free-standing sheet. r²SCAN+rVV10 (in TaS₂ and NbS₂, rev-vdW-DF2) relaxed the minima and paths, which the learned potential PET-MAD-S 1.6 proposed, and the other functionals are single points at its structures. The barriers are unchecked, as we found no measured one for a metal's passage through a known opening. Against related measurements, mostly on supported sheets or bulk crystals, r²SCAN+rVV10 missed two of our marks. Taking a top under the free atom's energy plus 0.3 eV as passable, it gave 4 of 5 reported outcomes (3 of them inferred with DFT's help), but not the only one that was blocked, Au at bilayer silica. For K on graphene it gave a binding 46% (0.46 eV) stronger, and a height just over 7% lower, than those on graphite, against marks of 25% and 7%. It met our marks on 6 bond lengths in graphene's holes (1.2% off on average; 4 are EXAFS fits of N-doped carbon powders) and on adatoms' sites and magnetism (5 of 6 right, but not Co's site). The search can miss a lower path or minimum. A second one, with other random starts and twice the effort, moved 5 of 58 random cases' barriers by over 0.1 eV: one down by 0.4 eV (53%), and four up by 8 to 14%. Another learned potential led DFT to a barrier over 0.1 eV lower in 2 of 27 (by 4 to 5%), and to such a deeper minimum in 1 of 28 (by 7% of its binding). Cells about twice as large moved 10 barriers by 0.05 eV on average (1.5% of their mean, but 45% of the smallest), and their binding energies by up to 7%, though the cases that depend most on the k-mesh weren't among them. In 4 cases VASP, on the same structures, differed by up to 0.02 eV in the barrier (at most 8%) and up to 0.13 eV in the binding energy (29% of that one)."], "members": [{"member": "monolayer 1H-MoSe₂", "note": "On the way from below the atom meets a trap, out of which it has to climb about 1.4 eV in r²SCAN+rVV10, more than the barrier from that side. In r²SCAN+rVV10 the cell's moment is 2 μB at the upper landing and 0 at the top, so the barrier assumes that the spin changes freely on the way.", "r²SCAN+rVV10": 3.07, "HSE06+rVV10": 3.32, "rev-vdW-DF2": 2.61, "RPBE": 2.74}, {"member": "monolayer 1H-MoS₂", "note": "In r²SCAN+rVV10 the cell's moment is 2 μB at the upper landing and 0 at the top, so the barrier assumes that the spin changes freely on the way.", "r²SCAN+rVV10": 4.2, "HSE06+rVV10": 4.29, "rev-vdW-DF2": 3.8, "RPBE": 4.04}, {"member": "monolayer 1H-MoTe₂", "note": "On the way from below the atom meets a trap, out of which it has to climb about 0.4 eV in r²SCAN+rVV10, more than the barrier from that side. A negative barrier means that those single points put the top's structure under the landing's, so that they show no barrier at that structure.", "r²SCAN+rVV10": 3.09, "HSE06+rVV10": 3.15, "rev-vdW-DF2": 3.07, "RPBE": 2.89}, {"member": "monolayer 1H-NbS₂", "note": "A trap lies on the path, out of which the atom has to climb about 1.9 eV in rev-vdW-DF2, more than the barrier from above. On the way from below the atom meets a trap, out of which it has to climb about 1.9 eV in rev-vdW-DF2, more than the barrier from that side.", "rev-vdW-DF2": 1.62, "r²SCAN+rVV10": 1.78, "RPBE": 1.77}, {"member": "monolayer 1H-TaS₂", "note": "A trap lies on the path, out of which the atom has to climb about 2.2 eV in rev-vdW-DF2, more than the barrier from above. On the way from below the atom meets a trap, out of which it has to climb about 2.2 eV in rev-vdW-DF2, more than the barrier from that side.", "rev-vdW-DF2": 1.96, "r²SCAN+rVV10": 1.92, "RPBE": 1.94}, {"member": "monolayer 1H-WSe₂", "note": "On the way from below the atom meets a trap, out of which it has to climb about 2.0 eV in r²SCAN+rVV10, more than the barrier from that side. In r²SCAN+rVV10 the cell's moment is 2 μB at the upper landing and 0 at the top, so the barrier assumes that the spin changes freely on the way.", "r²SCAN+rVV10": 3.71, "HSE06+rVV10": 4.1, "rev-vdW-DF2": 3.2, "RPBE": 3.4}, {"member": "monolayer 1H-WS₂", "r²SCAN+rVV10": 5.05, "HSE06+rVV10": 5.25, "rev-vdW-DF2": 4.66, "RPBE": 4.95}, {"member": "monolayer 1T-HfSe₂", "note": "A trap lies on the path, out of which the atom has to climb about 1.3 eV in r²SCAN+rVV10, more than the barrier from above. In r²SCAN+rVV10 the cell's moment is 2 μB at the upper landing and 0 at the top, so the barrier assumes that the spin changes freely on the way. The finer k-mesh moved r²SCAN+rVV10's binding energy from 5.17 to 5.42 eV, so it probably depends on the cell's size too. The finer k-mesh moved r²SCAN+rVV10's barrier from 0.99 to 0.81 eV, so it probably depends on the cell's size too.", "r²SCAN+rVV10": 0.81, "HSE06+rVV10": 0.92, "rev-vdW-DF2": 0.54, "RPBE": 0.85}, {"member": "monolayer 1T-HfS₂", "note": "In r²SCAN+rVV10 the cell's moment is 2 μB at the upper landing and 0 at the top, so the barrier assumes that the spin changes freely on the way. The finer k-mesh moved r²SCAN+rVV10's binding energy from 5.20 to 5.50 eV, so it probably depends on the cell's size too.", "r²SCAN+rVV10": 1.57, "HSE06+rVV10": 1.7, "rev-vdW-DF2": 1.25, "RPBE": 1.6}, {"member": "monolayer 1T-PtSe₂", "note": "A negative barrier means that those single points put the top's structure under the landing's, so that they show no barrier at that structure. The top is a crossing of two electronic states, and not a smooth saddle. Other functionals would put that crossing elsewhere, so their single points there are probably too low.", "r²SCAN+rVV10": 2.88, "HSE06+rVV10": 3.01, "rev-vdW-DF2": 2.4, "RPBE": 2.23}, {"member": "monolayer 1T-PtS₂", "note": "On the way from below the atom meets a trap, out of which it has to climb about 1.8 eV in r²SCAN+rVV10, more than the barrier from that side. In r²SCAN+rVV10 the cell's moment is 2 μB at the upper landing and 0 at the top, so the barrier assumes that the spin changes freely on the way.", "r²SCAN+rVV10": 2.32, "HSE06+rVV10": 2.65, "rev-vdW-DF2": 1.61, "RPBE": 1.79}, {"member": "monolayer 1T-SnS₂", "note": "On the way from below the atom meets a trap, out of which it has to climb about 2.6 eV in r²SCAN+rVV10, more than the barrier from that side.", "r²SCAN+rVV10": 1.73, "HSE06+rVV10": 1.76, "rev-vdW-DF2": 1.76, "RPBE": 2.02}, {"member": "monolayer 1T-TiS₂", "r²SCAN+rVV10": 1.16, "HSE06+rVV10": 1.13, "rev-vdW-DF2": 0.9, "RPBE": 1.11}, {"member": "monolayer GaS", "note": "A trap lies on the path, out of which the atom has to climb about 5.3 eV in r²SCAN+rVV10, more than the barrier from above. On the way from below the atom meets a trap, out of which it has to climb about 2.3 eV in r²SCAN+rVV10, more than the barrier from that side. The highest hop stays outside the sheet, on one face, so the crossing itself is easier than the barrier. In r²SCAN+rVV10 the opening holds the atom 5.4 eV more tightly than the perfect sheet does, so getting away costs more than passing.", "r²SCAN+rVV10": 2.96, "HSE06+rVV10": 2.89, "rev-vdW-DF2": 2.5, "RPBE": 2.42}, {"member": "monolayer GaSe", "note": "A trap lies on the path, out of which the atom has to climb about 5.4 eV in r²SCAN+rVV10, more than the barrier from above. On the way from below the atom meets a trap, out of which it has to climb about 2.3 eV in r²SCAN+rVV10, more than the barrier from that side. The highest hop stays outside the sheet, on one face, so the crossing itself is easier than the barrier. In r²SCAN+rVV10 the cell's moment is 2 μB at the upper landing and 4 at the top, so the barrier assumes that the spin changes freely on the way. In r²SCAN+rVV10 the opening holds the atom 5.7 eV more tightly than the perfect sheet does, so getting away costs more than passing.", "r²SCAN+rVV10": 3.0, "HSE06+rVV10": 2.78, "rev-vdW-DF2": 2.74, "RPBE": 2.67}, {"member": "monolayer InSe", "note": "A trap lies on the path, out of which the atom has to climb about 4.2 eV in r²SCAN+rVV10, more than the barrier from above. On the way from below the atom meets a trap, out of which it has to climb about 3.1 eV in r²SCAN+rVV10, more than the barrier from that side. In r²SCAN+rVV10 the cell's moment is 2 μB at the upper landing and 4 at the top, so the barrier assumes that the spin changes freely on the way.", "r²SCAN+rVV10": 1.95, "HSE06+rVV10": 1.8, "rev-vdW-DF2": 1.85, "RPBE": 1.77}], "agreement": {"margin": 0.1, "all methods": {"on_each_member's_sign": {"agree": 16, "disagree": 0}, "on_each_pair's_order": {"agree": 103, "disagree": 9, "too_close_to_tell": 8}}, "rev-vdW-DF2 against r²SCAN+rVV10": {"on_each_member's_sign": {"agree": 16, "disagree": 0}, "on_each_pair's_order": {"agree": 108, "disagree": 3, "too_close_to_tell": 9}, "mean_difference": -0.296, "mean_absolute_difference_as_percent_of_the_mean_size": 11.8, "mean_absolute_difference_in_changes_between_members_as_percent_of_their_mean_size": 19.0}, "RPBE against r²SCAN+rVV10": {"on_each_member's_sign": {"agree": 16, "disagree": 0}, "on_each_pair's_order": {"agree": 106, "disagree": 3, "too_close_to_tell": 11}, "mean_difference": -0.188, "mean_absolute_difference_as_percent_of_the_mean_size": 9.2, "mean_absolute_difference_in_changes_between_members_as_percent_of_their_mean_size": 22.2}, "HSE06+rVV10 against r²SCAN+rVV10": {"on_each_member's_sign": {"agree": 14, "disagree": 0}, "on_each_pair's_order": {"agree": 82, "disagree": 1, "too_close_to_tell": 8}, "mean_difference": 0.0893, "mean_absolute_difference_as_percent_of_the_mean_size": 5.8, "mean_absolute_difference_in_changes_between_members_as_percent_of_their_mean_size": 14.7}}}, {"quantity": "the atom's binding energy in the deepest minimum that was found at the opening with the sheet's atoms in their places, from the free atom (positive where it binds), in eV", "methods_and_checks": ["Plane-wave PAW DFT in our DFT code, on a neutral, free-standing sheet. r²SCAN+rVV10 (in TaS₂ and NbS₂, rev-vdW-DF2) relaxed the minima and paths, which the learned potential PET-MAD-S 1.6 proposed, and the other functionals are single points at its structures. The barriers are unchecked, as we found no measured one for a metal's passage through a known opening. Against related measurements, mostly on supported sheets or bulk crystals, r²SCAN+rVV10 missed two of our marks. Taking a top under the free atom's energy plus 0.3 eV as passable, it gave 4 of 5 reported outcomes (3 of them inferred with DFT's help), but not the only one that was blocked, Au at bilayer silica. For K on graphene it gave a binding 46% (0.46 eV) stronger, and a height just over 7% lower, than those on graphite, against marks of 25% and 7%. It met our marks on 6 bond lengths in graphene's holes (1.2% off on average; 4 are EXAFS fits of N-doped carbon powders) and on adatoms' sites and magnetism (5 of 6 right, but not Co's site). The search can miss a lower path or minimum. A second one, with other random starts and twice the effort, moved 5 of 58 random cases' barriers by over 0.1 eV: one down by 0.4 eV (53%), and four up by 8 to 14%. Another learned potential led DFT to a barrier over 0.1 eV lower in 2 of 27 (by 4 to 5%), and to such a deeper minimum in 1 of 28 (by 7% of its binding). Cells about twice as large moved 10 barriers by 0.05 eV on average (1.5% of their mean, but 45% of the smallest), and their binding energies by up to 7%, though the cases that depend most on the k-mesh weren't among them. In 4 cases VASP, on the same structures, differed by up to 0.02 eV in the barrier (at most 8%) and up to 0.13 eV in the binding energy (29% of that one)."], "members": [{"member": "monolayer 1H-MoSe₂", "r²SCAN+rVV10": 4.93, "HSE06+rVV10": 4.75, "rev-vdW-DF2": 5.09, "RPBE": 4.03}, {"member": "monolayer 1H-MoS₂", "r²SCAN+rVV10": 4.86, "HSE06+rVV10": 4.69, "rev-vdW-DF2": 4.99, "RPBE": 3.94}, {"member": "monolayer 1H-MoTe₂", "r²SCAN+rVV10": 5.58, "HSE06+rVV10": 5.22, "rev-vdW-DF2": 6.09, "RPBE": 4.9}, {"member": "monolayer 1H-NbS₂", "rev-vdW-DF2": 5.78, "r²SCAN+rVV10": 5.3, "RPBE": 4.58}, {"member": "monolayer 1H-TaS₂", "rev-vdW-DF2": 5.77, "r²SCAN+rVV10": 5.26, "RPBE": 4.55}, {"member": "monolayer 1H-WSe₂", "r²SCAN+rVV10": 4.98, "HSE06+rVV10": 4.79, "rev-vdW-DF2": 5.12, "RPBE": 4.06}, {"member": "monolayer 1H-WS₂", "r²SCAN+rVV10": 4.87, "HSE06+rVV10": 4.7, "rev-vdW-DF2": 4.98, "RPBE": 3.93}, {"member": "monolayer 1T-HfSe₂", "note": "The finer k-mesh moved r²SCAN+rVV10's binding energy from 5.17 to 5.42 eV, so it probably depends on the cell's size too. The finer k-mesh moved r²SCAN+rVV10's barrier from 0.99 to 0.81 eV, so it probably depends on the cell's size too.", "r²SCAN+rVV10": 5.42, "HSE06+rVV10": 5.14, "rev-vdW-DF2": 5.78, "RPBE": 4.69}, {"member": "monolayer 1T-HfS₂", "note": "The finer k-mesh moved r²SCAN+rVV10's binding energy from 5.20 to 5.50 eV, so it probably depends on the cell's size too.", "r²SCAN+rVV10": 5.5, "HSE06+rVV10": 5.29, "rev-vdW-DF2": 5.85, "RPBE": 4.75}, {"member": "monolayer 1T-PtSe₂", "note": "The top is a crossing of two electronic states, and not a smooth saddle. Other functionals would put that crossing elsewhere, so their single points there are probably too low.", "r²SCAN+rVV10": 5.2, "HSE06+rVV10": 4.91, "rev-vdW-DF2": 5.05, "RPBE": 3.98}, {"member": "monolayer 1T-PtS₂", "r²SCAN+rVV10": 4.96, "HSE06+rVV10": 4.73, "rev-vdW-DF2": 4.81, "RPBE": 3.74}, {"member": "monolayer 1T-SnS₂", "note": "In r²SCAN+rVV10 a minimum with an atom of the sheet out of its place lies 0.43 eV deeper.", "r²SCAN+rVV10": 6.36, "HSE06+rVV10": 5.97, "rev-vdW-DF2": 6.8, "RPBE": 5.64}, {"member": "monolayer 1T-TiS₂", "note": "In r²SCAN+rVV10 a minimum with an atom of the sheet out of its place lies 0.05 eV deeper.", "r²SCAN+rVV10": 4.93, "HSE06+rVV10": 4.52, "rev-vdW-DF2": 5.58, "RPBE": 4.46}, {"member": "monolayer GaS", "r²SCAN+rVV10": 6.9, "HSE06+rVV10": 6.69, "rev-vdW-DF2": 7.09, "RPBE": 5.98}, {"member": "monolayer GaSe", "r²SCAN+rVV10": 7.06, "HSE06+rVV10": 6.82, "rev-vdW-DF2": 7.22, "RPBE": 6.14}, {"member": "monolayer InSe", "r²SCAN+rVV10": 6.25, "HSE06+rVV10": 6.0, "rev-vdW-DF2": 6.49, "RPBE": 5.41}], "agreement": {"margin": 0.1, "all methods": {"on_each_member's_sign": {"agree": 16, "disagree": 0}, "on_each_pair's_order": {"agree": 88, "disagree": 6, "too_close_to_tell": 26}}, "rev-vdW-DF2 against r²SCAN+rVV10": {"on_each_member's_sign": {"agree": 16, "disagree": 0}, "on_each_pair's_order": {"agree": 93, "disagree": 1, "too_close_to_tell": 26}, "mean_difference": 0.258, "mean_absolute_difference_as_percent_of_the_mean_size": 5.4, "mean_absolute_difference_in_changes_between_members_as_percent_of_their_mean_size": 33.7}, "RPBE against r²SCAN+rVV10": {"on_each_member's_sign": {"agree": 16, "disagree": 0}, "on_each_pair's_order": {"agree": 96, "disagree": 1, "too_close_to_tell": 23}, "mean_difference": -0.849, "mean_absolute_difference_as_percent_of_the_mean_size": 15.4, "mean_absolute_difference_in_changes_between_members_as_percent_of_their_mean_size": 27.0}, "HSE06+rVV10 against r²SCAN+rVV10": {"on_each_member's_sign": {"agree": 14, "disagree": 0}, "on_each_pair's_order": {"agree": 72, "disagree": 0, "too_close_to_tell": 19}, "mean_difference": -0.256, "mean_absolute_difference_as_percent_of_the_mean_size": 4.6, "mean_absolute_difference_in_changes_between_members_as_percent_of_their_mean_size": 10.7}}}]}